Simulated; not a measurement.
{"material": "amorphous Zn₀.₆Y₀.₄O₁.₂ on AlGaAs₂", "family": "amorphous insulators on silicon, germanium and other cubic channels", "design": {"channel": "AlGaAs2", "host": "Zn", "guest": "Y", "share": 0.4, "nitrogen": 0}, "what": "one cell of amorphous Zn₀.₆Y₀.₄O₁.₂", "formula": "Y22Zn33O66", "method": "Quenched from the melt with the learned potential PET-MAD, which also gave the vibrations, and relaxed with its cell in r²SCAN (our DFT code). The gap with vibrations is from one snapshot, so its difference from the gap at rest is noisy. A gap is at Γ. It passes over one filled level for every 20 anions, and up to as many empty ones that are spread over fewer than ten atoms. The optical permittivity is from r²SCAN in VASP.", "check_against_measurements": {"summary": "This method failed its check, against internal photoemission from one group on 12 channels and photoemission from seven groups on silicon. Between channels, a change in the insulator's conduction edge over the channel's valence edge was 0.68 eV off (root mean square), where 0.5 was allowed and predicting no change gives 0.70. A change of insulator was 0.69 eV off for electrons, against 0.64, and 0.87 for holes, against 0.92. Without silica, both were about twice as far off as predicting no change. Against internal photoemission, the conduction edges of insulators other than silica lay 0.5 eV too low on silicon, on average, and 0.5 eV too high on germanium. Barriers for holes were 0.7 eV too high on average, and Al₂O₃'s and HfO₂'s on silicon 0.9 to 2.3 eV too high. Nine of the alloy channels weren't compared, SiGe among them. The channel's gap, which the barrier for electrons subtracts, is unchecked, as are the density, the permittivity and the bonds.", "properties": {}}, "caveats": ["By our own rule, a cell is partly crystallised if its cations' strongest Bragg peak is over half a perfect crystal's. Glassy ones have 0.15 to 0.4 of it, and some lie between.", "The hybrid's gaps of these glasses can miss those of real films by about 2 eV either way. Silica's is 9.9 eV against a measured 8.9 (Afanas'ev and Stesmans, 2000)."], "quench_ps": 14.7, "partly_crystallised": false, "density_g_cm3": 5.339, "optical_permittivity_zz": 3.944, "gap_ev": {"r2scan": 2.414, "hse06": 3.512, "dielectric_dependent_pbe0": 4.274, "dielectric_dependent_pbe0_with_vibrations": 4.094}, "cations": {"Y": {"anions_around": 6.364, "median_bond_angstrom": 2.294}, "Zn": {"anions_around": 4.061, "median_bond_angstrom": 1.995}}, "largest_force_left_ev_angstrom": 0.028, "structure_from_learned_potential": {"lattice_angstrom": [[11.755, 0.0, 0.0], [0.0, 11.755, 0.0], [0.0, 0.0, 11.755]], "sites_fractional": [["O", 0.8709, 0.5279, 0.6041], ["Zn", 0.8879, 0.9682, 0.5294], ["O", 0.1047, 0.2144, 0.3427], ["O", 0.4768, 0.2016, 0.1804], ["Y", 0.8724, 0.7158, 0.3491], ["O", 0.2352, 0.8195, 0.3668], ["Y", 0.7351, 0.5348, 0.7369], ["O", 0.8543, 0.7371, 0.9743], ["Y", 0.3806, 0.0444, 0.1161], ["O", 0.3693, 0.6716, 0.5446], ["O", 0.2987, 0.0139, 0.5188], ["O", 0.0997, 0.7611, 0.0037], ["Zn", 0.193, 0.9908, 0.6443], ["O", 0.7515, 0.7211, 0.7205], ["Y", 0.6096, 0.8758, 0.2701], ["O", 0.0072, 0.7105, 0.2223], ["Y", 0.0096, 0.4389, 0.7743], ["Y", 0.6198, 0.5805, 0.2225], ["Y", 0.2089, 0.6651, 0.647], ["Y", 0.2789, 0.1848, 0.4263], ["Zn", 0.4607, 0.804, 0.5055], ["Zn", 0.0744, 0.2041, 0.7671], ["Zn", 0.8471, 0.013, 0.2771], ["Zn", 0.1599, 0.0573, 0.9677], ["O", 0.73, 0.0086, 0.5977], ["Y", 0.6778, 0.13, 0.453], ["Zn", 0.1191, 0.6314, 0.1148], ["O", 0.8667, 0.0981, 0.4201], ["Y", 0.5043, 0.3408, 0.3017], ["O", 0.5625, 0.0131, 0.0514], ["O", 0.7536, 0.5022, 0.0928], ["Zn", 0.6927, 0.8412, 0.6023], ["O", 0.5393, 0.7138, 0.3597], ["O", 0.1755, 0.2245, 0.5757], ["Zn", 0.5698, 0.8555, 0.0023], ["O", 0.0371, 0.6744, 0.4892], ["Zn", 0.0151, 0.5037, 0.5114], ["Y", 0.9233, 0.7238, 0.6419], ["O", 0.3164, 0.6202, 0.7961], ["O", 0.9082, 0.8935, 0.7354], ["O", 0.0874, 0.1625, 0.0832], ["O", 0.9552, 0.3805, 0.4206], ["Zn", 0.9988, 0.6642, 0.9175], ["Zn", 0.5059, 0.5885, 0.4835], ["O", 0.6709, 0.9358, 0.8572], ["O", 0.7817, 0.1485, 0.8425], ["O", 0.0631, 0.5153, 0.0025], ["O", 0.5715, 0.5455, 0.6392], ["O", 0.1775, 0.8381, 0.7331], ["O", 0.7653, 0.5721, 0.3354], ["O", 0.4932, 0.2011, 0.4824], ["Y", 0.3574, 0.1905, 0.8148], ["Zn", 0.3535, 0.9473, 0.3632], ["O", 0.0534, 0.0009, 0.5375], ["O", 0.7969, 0.8432, 0.2503], ["O", 0.0373, 0.6332, 0.7626], ["O", 0.7232, 0.279, 0.561], ["Zn", 0.7895, 0.8207, 0.8495], ["O", 0.0053, 0.987, 0.947], ["Zn", 0.4576, 0.0519, 0.5627], ["Zn", 0.114, 0.0914, 0.225], ["Zn", 0.5208, 0.9279, 0.7767], ["Zn", 0.403, 0.5297, 0.0841], ["O", 0.1436, 0.4895, 0.6118], ["Zn", 0.0061, 0.3208, 0.2749], ["Zn", 0.7727, 0.3453, 0.1785], ["Y", 0.148, 0.325, 0.0057], ["O", 0.0283, 0.9564, 0.2659], ["O", 0.1842, 0.354, 0.8122], ["O", 0.9537, 0.2765, 0.6737], ["O", 0.8527, 0.0264, 0.1168], ["O", 0.936, 0.3381, 0.1364], ["O", 0.2965, 0.1874, 0.9927], ["O", 0.4281, 0.8871, 0.2169], ["Zn", 0.9064, 0.4695, 0.0294], ["O", 0.5404, 0.816, 0.651], ["Y", 0.769, 0.4234, 0.4461], ["Zn", 0.4297, 0.2896, 0.0455], ["Y", 0.0014, 0.2028, 0.5043], ["Zn", 0.7161, 0.6461, 0.0006], ["O", 0.5137, 0.9459, 0.4411], ["O", 0.4612, 0.0676, 0.7242], ["O", 0.5212, 0.2365, 0.9142], ["Y", 0.9033, 0.1571, 0.0046], ["Zn", 0.3123, 0.4616, 0.8368], ["O", 0.4309, 0.5354, 0.2611], ["Y", 0.2756, 0.7816, 0.9311], ["O", 0.5387, 0.4276, 0.1074], ["O", 0.6141, 0.734, 0.1112], ["Y", 0.4976, 0.6667, 0.7618], ["O", 0.1978, 0.5893, 0.2611], ["O", 0.5747, 0.4475, 0.4408], ["O", 0.3362, 0.354, 0.3909], ["Y", 0.5451, 0.3529, 0.6113], ["Zn", 0.7897, 0.262, 0.7188], ["O", 0.1827, 0.0864, 0.7864], ["Y", 0.3599, 0.717, 0.2533], ["O", 0.3855, 0.3527, 0.7112], ["O", 0.6982, 0.3033, 0.3147], ["Zn", 0.6317, 0.1067, 0.9209], ["O", 0.0021, 0.2823, 0.8993], ["O", 0.4628, 0.8105, 0.8837], ["Zn", 0.118, 0.7042, 0.3486], ["O", 0.7252, 0.2406, 0.0559], ["Zn", 0.2796, 0.477, 0.3249], ["Zn", 0.0538, 0.9103, 0.8156], ["Zn", 0.7892, 0.0166, 0.7509], ["O", 0.2761, 0.0681, 0.2757], ["Y", 0.6488, 0.3843, 0.9509], ["O", 0.3231, 0.4183, 0.9964], ["Zn", 0.1168, 0.9338, 0.4016], ["Y", 0.954, 0.867, 0.1032], ["O", 0.8264, 0.814, 0.5038], ["O", 0.6153, 0.5773, 0.8861], ["O", 0.662, 0.3621, 0.7614], ["Zn", 0.2368, 0.3597, 0.6366], ["O", 0.2761, 0.9483, 0.9992], ["O", 0.8482, 0.4696, 0.871], ["O", 0.3296, 0.6747, 0.0747], ["O", 0.6701, 0.0507, 0.2865], ["Zn", 0.6371, 0.135, 0.1523]]}, "structure_after_r2scan": {"lattice_angstrom": [[11.8, 0.057, -0.062], [0.057, 11.811, 0.074], [-0.062, 0.074, 11.538]], "sites_fractional": [["O", 0.8757, 0.5221, 0.6032], ["Zn", 0.8886, 0.967, 0.5288], ["O", 0.1111, 0.2179, 0.3374], ["O", 0.4693, 0.2001, 0.1898], ["Y", 0.8738, 0.7168, 0.3388], ["O", 0.2323, 0.8264, 0.3732], ["Y", 0.74, 0.5328, 0.7408], ["O", 0.8508, 0.7367, 0.9814], ["Y", 0.3773, 0.0405, 0.1144], ["O", 0.364, 0.6682, 0.5197], ["O", 0.3011, 0.0193, 0.5234], ["O", 0.0867, 0.7693, 0.9701], ["Zn", 0.1931, 0.9894, 0.6505], ["O", 0.7447, 0.7165, 0.7128], ["Y", 0.6095, 0.8721, 0.2723], ["O", 0.0129, 0.7172, 0.2097], ["Y", 0.0172, 0.4427, 0.7528], ["Y", 0.6153, 0.5761, 0.2292], ["Y", 0.2108, 0.6696, 0.6424], ["Y", 0.2817, 0.1847, 0.4258], ["Zn", 0.4575, 0.8019, 0.5072], ["Zn", 0.0784, 0.2094, 0.7631], ["Zn", 0.8461, 0.0132, 0.2741], ["Zn", 0.1557, 0.057, 0.9601], ["O", 0.7335, 0.0061, 0.5997], ["Y", 0.6825, 0.1316, 0.4535], ["Zn", 0.1297, 0.6307, 0.1181], ["O", 0.8691, 0.0999, 0.4177], ["Y", 0.5027, 0.3382, 0.3121], ["O", 0.5579, 0.0165, 0.0464], ["O", 0.7511, 0.4925, 0.0903], ["Zn", 0.6898, 0.8431, 0.599], ["O", 0.5441, 0.7107, 0.3622], ["O", 0.1784, 0.2265, 0.5748], ["Zn", 0.578, 0.8573, 0.0021], ["O", 0.0283, 0.6789, 0.4803], ["Zn", 0.0207, 0.5097, 0.4937], ["Y", 0.9192, 0.7177, 0.6358], ["O", 0.3233, 0.6209, 0.7909], ["O", 0.9086, 0.8797, 0.7379], ["O", 0.0865, 0.1662, 0.0769], ["O", 0.959, 0.3819, 0.4136], ["Zn", 0.9918, 0.6472, 0.9138], ["Zn", 0.5107, 0.5886, 0.4874], ["O", 0.6712, 0.9242, 0.86], ["O", 0.7782, 0.1415, 0.8405], ["O", 0.0695, 0.5111, 0.0217], ["O", 0.5699, 0.5426, 0.6448], ["O", 0.1876, 0.8391, 0.7346], ["O", 0.7693, 0.572, 0.3331], ["O", 0.4996, 0.2012, 0.4816], ["Y", 0.3536, 0.1933, 0.8108], ["Zn", 0.3526, 0.9488, 0.3656], ["O", 0.0532, 0.0036, 0.5405], ["O", 0.7957, 0.8446, 0.2409], ["O", 0.0496, 0.6359, 0.749], ["O", 0.7239, 0.28, 0.5637], ["Zn", 0.7871, 0.8069, 0.8469], ["O", 0.0003, 0.9946, 0.9389], ["Zn", 0.4617, 0.0513, 0.5648], ["Zn", 0.113, 0.0909, 0.2199], ["Zn", 0.5191, 0.9276, 0.7804], ["Zn", 0.3833, 0.5243, 0.1013], ["O", 0.1513, 0.4932, 0.5952], ["Zn", 0.01, 0.3229, 0.2676], ["Zn", 0.7691, 0.3374, 0.1785], ["Y", 0.1473, 0.3283, 0.9997], ["O", 0.0258, 0.9586, 0.2633], ["O", 0.1854, 0.3565, 0.8068], ["O", 0.9545, 0.2751, 0.6661], ["O", 0.8496, 0.0298, 0.1114], ["O", 0.9277, 0.3294, 0.1322], ["O", 0.2963, 0.1852, 0.9918], ["O", 0.4265, 0.8819, 0.2194], ["Zn", 0.9088, 0.4649, 0.0301], ["O", 0.5374, 0.8151, 0.6528], ["Y", 0.7754, 0.4221, 0.4462], ["Zn", 0.4208, 0.2865, 0.0509], ["Y", 0.0067, 0.2008, 0.5002], ["Zn", 0.7194, 0.6443, 0.0099], ["O", 0.5121, 0.943, 0.4437], ["O", 0.4669, 0.0711, 0.729], ["O", 0.5144, 0.2424, 0.9148], ["Y", 0.9032, 0.16, 0.9995], ["Zn", 0.314, 0.4609, 0.8288], ["O", 0.4239, 0.534, 0.2725], ["Y", 0.273, 0.7819, 0.9287], ["O", 0.531, 0.4272, 0.1209], ["O", 0.6112, 0.7302, 0.1146], ["Y", 0.5048, 0.6678, 0.7705], ["O", 0.1944, 0.5879, 0.2862], ["O", 0.5832, 0.4506, 0.4402], ["O", 0.3417, 0.3614, 0.4317], ["Y", 0.5505, 0.353, 0.6151], ["Zn", 0.7955, 0.2572, 0.7196], ["O", 0.187, 0.0925, 0.7862], ["Y", 0.3563, 0.716, 0.2694], ["O", 0.3888, 0.3548, 0.7087], ["O", 0.6955, 0.2996, 0.3176], ["Zn", 0.6301, 0.1152, 0.9209], ["O", 0.9965, 0.2945, 0.8918], ["O", 0.4602, 0.8106, 0.8897], ["Zn", 0.1153, 0.7174, 0.3437], ["O", 0.7159, 0.2377, 0.053], ["Zn", 0.2824, 0.488, 0.3658], ["Zn", 0.0513, 0.8831, 0.8292], ["Zn", 0.7945, 0.0057, 0.7586], ["O", 0.2742, 0.067, 0.2745], ["Y", 0.6306, 0.3859, 0.9602], ["O", 0.3231, 0.4189, 0.9951], ["Zn", 0.1135, 0.9388, 0.4024], ["Y", 0.9502, 0.8709, 0.0927], ["O", 0.8239, 0.8158, 0.4958], ["O", 0.6207, 0.5744, 0.8909], ["O", 0.6755, 0.3634, 0.7721], ["Zn", 0.2534, 0.3666, 0.608], ["O", 0.2668, 0.9441, 0.004], ["O", 0.8816, 0.5145, 0.8671], ["O", 0.3003, 0.6704, 0.0877], ["O", 0.668, 0.0463, 0.2885], ["Zn", 0.6299, 0.1333, 0.1542]]}, "run_times": ["r²SCAN and HSE06 on the channel's crystal in our DFT code (8 atoms): 41 s on 16 vCPUs (AMD EPYC).", "melt, quench and vibrations of the glass with PET-MAD, 6 runs (121 atoms): 2,053 to 3,051 s each on 4 vCPUs (AMD EPYC).", "r²SCAN relaxation of the glass in our DFT code, 6 runs (121 atoms): 161 to 612 s each on 16 vCPUs (AMD EPYC).", "levels of the glass in our DFT code, once with HSE06 and twice with dielectric-dependent PBE0, 6 runs (121 atoms): 383 to 697 s each on 16 vCPUs (AMD EPYC, Intel Xeon).", "melt and quench of the insulator on the channel with PET-MAD, 10 runs (254 atoms): 945 to 2,934 s each on 16 vCPUs (AMD EPYC, Intel Xeon).", "r²SCAN relaxation of the stack in our DFT code, 10 runs (254 atoms): 302 to 843 s each on 16 vCPUs (Intel Xeon)."]}